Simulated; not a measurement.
{"formula": "La2Pd2Cu3", "space_group": "C2/m", "property": "optical response and colour of a metal", "method": {"name": "r²SCAN", "program": "dft", "known_error": "In our tests on 21 metals, its reflectance near 633 nm missed the measured one by 4 percentage points in the median, but by 19 to 28 in copper, TiN and AuAl₂, and in an earlier test by 38 in VN."}, "notes": ["The spectrum is that of independent particles, without local fields or spin–orbit coupling. The free electrons' damping isn't calculated, but taken as 0.1 eV. The transitions between bands are smeared by 0.1 eV, and their lifetimes, which would smooth peaks and dips, are left out.", "A reflectance is a flat surface's at normal incidence, and the colour is that of its mirror reflection in daylight. They and ε are means over polarisations. The film is free-standing and has that mean ε, and the sunlight is AM1.5G. The sphere is far smaller than the wavelength, and a value for a range is a mean over photon energy.", "r²SCAN puts the filled d bands of Cu too high, so any transitions from them begin too low, in a true metal by some tenths of an eV. r²SCAN misplaces the f levels of La, so the transitions from or to them are unreliable.", "The lowest plasmon is taken as the first energy at which ε₁ rises through zero with an ε₂ under 2, or under 5 if that zero is sharp. The strongest peak of energy loss can lie far higher. Over 8 eV ε₁ often grazes zero, so the plasmon can be many eV wide, and another zero could have counted. Its energy hasn't been tested against measurement."], "values": {"unscreened_plasma_energy_of_free_electrons_eV": 3.92, "least_unscreened_plasma_energy_over_polarisations_eV": 2.55, "polarisation_of_plasmon_and_onset": "in the direction in which the crystal conducts best", "lowest_plasmon_eV": 9.21, "interband_onset_eV": null, "reflectance_percent": {"450 nm": 46, "550 nm": 52, "633 nm": 57, "650 nm": 59}, "permittivity_at_633_nm": {"ε1": -5.3, "ε2": 15}, "interband_ε2": {"0.5 eV": 51, "0.75 eV": 47, "1 eV": 40, "1.25 eV": 28, "1.5 eV": 23, "2 eV": 15, "3 eV": 12, "5 eV": 6.1}, "plasmonic_quality_−ε1/ε2_at_633_nm": 0.35, "colour_CIELAB": {"L*": 77, "a*": 3, "b*": 6, "C*": 7}, "sunlight_absorbed_by_an_opaque_piece_percent": 41, "daylight_through_a_10_nm_film_percent": 33, "width_of_hyperbolic_range_eV": 0.0, "absorption_of_a_small_sphere_in_water_um2_per_um3": {"400 to 700 nm": 19, "700 to 1350 nm": 5.1}, "mean_interband_ε2_from_800_to_2500_nm": 37}, "structure": {"cell": {"a": 10.287, "b": 4.314, "c": 6.574, "beta": 104.93}, "sites": [["La", "4i", 0.3364, 0, 0.2723], ["Pd", "4i", 0.3859, 0, 0.809], ["Cu", "2a", 0, 0, 0], ["Cu", "4i", 0.0674, 0, 0.3791]], "relaxed_in": "r²SCAN", "starting_structure": "a calculated one from the Alexandria database"}, "ground_state": {"method": "r²SCAN", "program": "dft", "energy_above_hull_meV_per_atom": 52, "magnetic_order": "none"}, "notes_on_the_results": {"notes": ["The free electrons' plasma energy is 3.92 eV (4.6 along b, 4.3 nearly perpendicular to the ab plane and 2.6 at 7° from a). The plasmon is given for light polarised in the direction in which the crystal conducts best. With the transitions between bands, the lowest plasmon lies at 9.21 eV, where that polarisation's ε₁ rises through zero and ε₂, with the free electrons' part, is 1.5.", "For light polarised in the direction in which the crystal conducts best, the ε₂ of the transitions between bands is already over 1 at 0.3 eV, the lowest energy that is looked at, so no onset is given. A clear window, in which it stays under 1 just above the plasmon, is looked for only where the plasmon lies under 5 eV.", "At 633 nm, depending on the polarisation, the reflectance runs from 56 to 59%, a contrast of 3 points.", "The absorption of a small sphere of it in water has no strong, clear peak between 0.5 and 5 eV, but rises to 84 μm² per μm³ by 5 eV. The sphere's plasmon needs ε₁ near −3.5 and a small ε₂.", "From 0.37 eV to 1.67 eV, ε₁ is negative for one polarisation and positive for another, and that is the widest of several such stretches. But to count as hyperbolic it has to be larger in size than ε₂ in both, and no such range is 0.05 eV wide. Within that stretch it comes nearest at 0.57 eV, where ε is −41 + 69i along b and 21 + 35i perpendicular to the bc plane."]}, "run_times": {"this_property": ["r²SCAN single point with independent-particle optics (7 atoms, 480 k-points, 240-point k-mesh for the optics, 134 bands, k·p interpolation between the k-points): 2.7 min on 4 vCPUs (AMD EPYC)."]}}